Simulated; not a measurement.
{"formula": "Pb2Sb2O7", "space_group": "Ima2", "property": "lattice thermal conductivity", "of": {"temperature_K": 300}, "method": {"name": "the phonons' Boltzmann equation with three-phonon, four-phonon and isotope scattering, and wave-like tunnelling between branches, on forces from r²SCAN", "program": "The DFT code, phono3py 4.13 and FourPhonon 1.3, with our own scripts for the force constants", "known_error": "In our test of r²SCAN near 300 K on 44 crystals that are bonded in three dimensions, it lay typically 13% above single crystals' measured values and 50% above polycrystals', and one in ten was off by a factor of 2."}, "notes": ["The crystal is taken as perfectly ordered, and any mixing of its elements on one kind of site, as in a solid solution, would usually lower the conductivity, and greatly if their masses differ widely.", "The conductivity is a mean over directions, for the perfect lattice as it is at 0 K, whether or not that survives to this temperature.", "The force constants were fitted to the forces in 70 randomly displaced supercells, with Born charges found by perturbation theory with r²SCAN.", "The strongest bonds set the cubic forces' share, which says little of a loosely held atom.", "The carriers' medians are weighted by the heat that each mode carries, and that of the free path needn't be the product of the other two. These medians follow whichever modes still carry the heat, so more scattering can raise them.", "Branches are counted from the lowest at each wavevector.", "The phonons' mesh has 250 wavevectors, and a listed mode's share of the heat is that of all its equivalent wavevectors together. The modes nearest Γ also stand for the longer waves that the mesh misses, so their shares, and those of the lowest frequencies, depend on the mesh.", "Tunnelling between branches is in the conductivity, and is left out of the shares of the heat and of the medians.", "An element's sites are numbered in the order in which the structure lists them.", "Wavevectors q are in the reciprocal axes of the conventional cell.", "The vibrations are calculated without spin–orbit coupling, which can shift them with such heavy atoms.", "The remaining notes are on the crystal's structure and ground state.", "The gap in r²SCAN is typically 20 to 30% too narrow, by our tests."], "values": {"conductivity_W_per_m_K": 1.7, "conductivity_by_axis_W_per_m_K": {"a": 1.8, "b": 1.6, "c": 1.6}, "isotopically_pure_conductivity_W_per_m_K": 1.7, "conductivity_in_100_nm_grains_W_per_m_K": 1.4, "conductivity_by_axis_within_one_100_nm_grain_W_per_m_K": {"a": 1.6, "b": 1.4, "c": 1.4}, "frequency_below_which_heat_is_carried_in_100_nm_grains_cm-1": {"50%": 94, "90%": 408}, "percent_of_heat_by_the_lowest_three_branches_in_100_nm_grains": 34, "lattice_thermal_diffusivity_mm2_per_s": 0.71, "isochoric_heat_capacity_MJ_per_m3_K": 2.35, "heat_carriers": {"median_free_path_nm": 3.3, "median_speed_km_per_s": 1.7, "median_lifetime_ps": 3.3, "percent_of_heat_capacity_that_carries_half_the_heat": 2.6}, "frequency_below_which_heat_is_carried_cm-1": {"50%": 62, "90%": 363}, "percent_of_heat_by_frequency_cm-1": {"0 to 100": 61, "100 to 200": 19, "200 to 300": 7, "300 to 400": 4, "400 to 500": 2, "500 to 600": 2, "over 600": 4}, "percent_of_heat_by_branch": {"1": 19, "2": 22, "3": 5, "4": 1, "5": 1, "6": 1, "7 to 66": 52}, "modes_that_carry_the_most_heat": [{"branch": 2, "at": "q = (1/5, 0, 0)", "equivalent_wavevectors": 2, "frequency_cm-1": 20, "speed_km_per_s": 3.0, "lifetime_ps": 53, "percent_of_heat": 5.9}, {"branch": 1, "at": "q = (0, 1/5, 0)", "equivalent_wavevectors": 2, "frequency_cm-1": 20, "speed_km_per_s": 2.2, "lifetime_ps": 43, "percent_of_heat": 3.7}, {"branch": 2, "at": "q = (0, 1/5, 0)", "equivalent_wavevectors": 2, "frequency_cm-1": 24, "speed_km_per_s": 2.4, "lifetime_ps": 32, "percent_of_heat": 3.5}, {"branch": 2, "at": "q = (1/5, 1/5, 0)", "equivalent_wavevectors": 4, "frequency_cm-1": 27, "speed_km_per_s": 2.2, "lifetime_ps": 25, "percent_of_heat": 3.5}, {"branch": 1, "at": "q = (0, 0, 1/5)", "equivalent_wavevectors": 2, "frequency_cm-1": 23, "speed_km_per_s": 2.2, "lifetime_ps": 30, "percent_of_heat": 2.9}, {"branch": 2, "at": "q = (0, 0, 1/5)", "equivalent_wavevectors": 2, "frequency_cm-1": 26, "speed_km_per_s": 2.2, "lifetime_ps": 28, "percent_of_heat": 2.7}, {"branch": 1, "at": "q = (1/5, 0, 0)", "equivalent_wavevectors": 2, "frequency_cm-1": 19, "speed_km_per_s": 2.7, "lifetime_ps": 27, "percent_of_heat": 2.5}, {"branch": 2, "at": "q = (1/5, 0, 1/5)", "equivalent_wavevectors": 4, "frequency_cm-1": 28, "speed_km_per_s": 1.9, "lifetime_ps": 21, "percent_of_heat": 2.4}], "heat_capacity_weighted_anharmonic_linewidth_percent_of_frequency": 3.2, "cubic_forces_at_classical_thermal_displacements_percent_of_harmonic": 14, "four_phonon_percent_of_heat_carrying_phonons_scattering": 15, "tunnelling_percent_of_conductivity": 31}, "structure": {"cell": {"a": 10.47, "b": 7.903, "c": 7.505}, "sites": [["Pb", "4a", 0, 0, 0], ["Pb", "4b", 0.25, 0.2072, 0.2797], ["Sb", "4a", 0, 0, 0.5134], ["Sb", "4b", 0.25, 0.7477, 0.2613], ["O", "4b", 0.25, 0.6587, 0.5122], ["O", "8c", 0.0891, 0.2136, 0.5063], ["O", "8c", 0.1159, 0.577, 0.2132], ["O", "8c", 0.1215, 0.572, 0.8142]], "relaxed_in": "r²SCAN", "starting_structure": "a calculated one from the Materials Project"}, "ground_state": {"method": "r²SCAN", "program": "dft", "energy_above_hull_meV_per_atom": 4, "magnetic_order": "none"}, "notes_on_the_results": {"notes": ["The conductivity would be 19% higher without four-phonon scattering, and unchanged in the relaxation-time approximation.", "Our own correction for the longest sound waves, which phono3py's mesh samples poorly, gives 10% of the conductivity.", "The grains' walls are taken to scatter every phonon. The conductivity in grains includes 0.51 W/(m K) of tunnelling, which was calculated again with the walls' scattering added to the modes' widths. The values by axis within one grain include tunnelling.", "Tunnelling isn't calculated again for the mean values without four-phonon scattering and with one isotope of each element, but is held at 0.51 W/(m K).", "By the fitted force constants, the lowest optical mode at Γ is 45 cm⁻¹, with 96% of its kinetic energy on Pb (70% on Pb1 and 26% on Pb2); and the lowest mode of the waves that double the cell, at q = (1/2, 1/2, 0), is 33 cm⁻¹, with 79% of its kinetic energy on Pb (45% on Pb2 and 34% on Pb1) and 13% on Sb (11% on Sb2). Under 40 cm⁻¹ the fit can be off by tens of cm⁻¹, and can hide a weak instability. A mode can be low because its atoms are heavy, so these shares needn't show which atom is held most loosely.", "A separate calculation of its harmonic spectrum, by frozen waves, found no imaginary mode at its own wavevectors."]}, "run_times": {"this_property": ["Drawing of randomly displaced supercells: 3 s on 4 vCPUs (AMD EPYC).", "r²SCAN single point, 48 runs: from 6 s (110 atoms, 2 k-points) to 61 s (110 atoms, 2×2×2 k-mesh) on 16 vCPUs, summing to 17 min.", "r²SCAN single point, 26 runs: from 26 s (66 atoms, 4 k-points) to 40 s (88 atoms, 2 k-points) on 4 vCPUs (Intel Xeon), summing to 14 min.", "r²SCAN DFPT permittivity and Born charges with their ground state (22 atoms, 48 k-points, further k-points of its own for the field's response): 50 s on 4 vCPUs (Intel Xeon 6975P-C).", "phono3py and FourPhonon, phonon Boltzmann transport with three-phonon scattering and randomly sampled four-phonon processes, after a fit of force constants to given forces (22 atoms, 250 three-phonon q-points): 6.3 min on 16 vCPUs (AMD EPYC).", "Together these used 7.3 vCPU-hours."]}}